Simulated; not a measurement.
{"fragment": "Si3H8", "formula": "Si3H8", "covered_by": "CO*, 4 in the cell, or 3.4 a nm²", "face": "CoSi(100)", "about": "Part of a network of reactions for the thermal atomic layer deposition of CoSi on itself. The slab was cut from the crystal at rev-vdW-DF2's lattice (a = 4.419 Å), and is 7.5 Å thick, with its lowest 50% of atoms held and Co and Si outermost. In rev-vdW-DF2 it had the lowest surface energy, by only 1 to 3%, of 29 endings of 6 low-index faces that aren't polar, each in its smallest cell, at chemical potentials midway between those of the film's equilibria with its two neighbouring solids. In rev-vdW-DF2's tests of this slab with Cl, CO and an adatom, a finer k-mesh than the energies' moved an energy of adsorption by up to 0.008 eV (0.5%), a wider cell (where the site was the same) by 0.005 eV (0.3%), and more held layers by 0.01 eV (0.7%), where the percentages are of those energies' mean size. The clean slab has no moment in rev-vdW-DF2, but r²SCAN+rVV10 has a magnetic state that is 20 meV an atom lower, which isn't used.", "method": "Plane-wave PAW DFT in our DFT code. rev-vdW-DF2 made the structures and vibrations, from starts that learned potentials proposed, and r²SCAN+rVV10, optB88-vdW and RPBE are single points on those structures. optB88-vdW is close kin to rev-vdW-DF2, so their agreement shows little. RPBE has no dispersion, so it binds large fragments too weakly, to the slab and to each other. A star marks what is adsorbed. Energies are electronic, with no zero-point energy unless they say so. PET-MAD ran with D3 dispersion. The slab is Co48Si48, with its lowest 48 atoms held, in a cell of 1.17 nm² by 27.5 Å, with a dipole correction. Its k-mesh is 2×2 shifted for structures and 3×3 for energies, which are extrapolated from a Gaussian smearing of 0.2 eV. Each energy had a search for lower electronic states. rev-vdW-DF2's also tested for a magnet, and the other methods have spin only where it found one. In a bond or a structure the slab's atoms are marked (s) and the layer's (l), and z is from the slab's highest atom under the layer alone. Atoms count as bonded within 1.22 times the sum of their covalent radii plus 0.1 Å, and hollows of different stacking aren't told apart. Wavenumbers are with the slab held still, so by the reduced mass the stretch of a bond to one of its atoms is too low, by up to about half where that atom is much the lighter. The layer is held still too, so the stretch of a heavy atom's bond to one of its light atoms can be several times too low. The layer's copies are spectators, and whatever the equation names is added to them. Every structure has that same count, which stay whole on the slab but are arranged anew, and its energy is taken against the layer alone, as its own search arranged it, which needn't be the lowest way. What is added can squeeze the spectators into the rest of a small cell, which can cost more than on a wide face at this coverage. Only a metal atom that is added, bare or in a complex, may bond to spectators, and not if one of its ligands is their like. Any other bond to one counts as another species, and so as another step. Whether such a layer would form, or last at a process's temperature, isn't tested here.", "the_layer_alone_in_rev-vdW-DF2": {"copies_by_their_bonds": {"C to 1 Co": 4}}, "known_errors": ["Against 9 binding energies of H, O and small molecules on Ru, Rh and Ir, derived from measurements, the mean absolute error was 0.33 eV (29% of the mean size) in rev-vdW-DF2, 0.49 (43%) in r²SCAN+rVV10, 0.33 (29%) in optB88-vdW and 0.29 (25%) in RPBE. In rev-vdW-DF2, all of them were too strong. RPBE's error is mostly that of NH₃ and two alkanes, which it binds too weakly or not at all. In rev-vdW-DF2, 7 differences between them of over 0.2 eV (0.61 on average) were 25% off, and 100% had the right sign. So rev-vdW-DF2 missed our pass mark (0.2 eV and 25%, with differences under 50% off and 85% right in sign). Trends between faces are barely tested. No measured case had a halogen, a precursor or a large ligand, or was on Mo or a compound.", "That check is of clean faces. Among spectators only two values were checked, water's binding among O on Ru and CO's barrier to burning among O on Rh (with 0.44 of a layer, against the measured 0.5), and the mean absolute error was 0.18 eV (20% of the mean size) in rev-vdW-DF2, 0.33 (37%) in r²SCAN+rVV10, 0.18 (21%) in optB88-vdW and 0.27 (30%) in RPBE. These are too few for a pass.", "A lower arrangement may exist. A fragment that is no step's reactant has seldom had such a start.", "Of 161 random states and tops on covered faces, a search twice as long from another seed found one lower by over 0.1 eV for 29 (18%), by 1.12 eV at most, and only a higher one for 25. It found one for 1 of the 2 that had none.", "In 14 random cases with no spin in the narrower cells, VASP's r²SCAN+rVV10 gave the saddles' heights over their two ends within 0.008 eV of this program's on average (1.0% of their mean size), and 0.04 eV at worst."], "search": "The learned potential PET-MAD relaxed 56 starts, and then 32 changes to the lowest. The starts brought the free molecule down onto the layer or into a hole in it, or took its poses from the clean face, so a lower form may lie behind a barrier. Some were set aside, as it broke up (16 starts). Another learned potential relaxed the lowest again. DFT relaxed 6 of the proposed structures.", "reaction": "Si3H8(g) → Si3H8*", "its_energy_eV": {"covered": {"rev-vdW-DF2": -2.42, "r²SCAN+rVV10": -2.83, "optB88-vdW": -2.26, "RPBE": -0.95, "range": "1.88 eV, 89% of their mean size (0.57 eV without RPBE)", "signs": "agree"}, "clean": {"rev-vdW-DF2": -3.47, "r²SCAN+rVV10": -4.01, "optB88-vdW": -3.15, "RPBE": -2.1}}, "rise_from_the_clean_face_eV": {"rev-vdW-DF2": 1.05, "r²SCAN+rVV10": 1.18, "optB88-vdW": 0.9, "RPBE": 1.16, "range": "0.28 eV, 26% of their mean size (0.28 eV without RPBE)", "signs": "agree"}, "entrance": "PET-MAD pressed the molecule through the layer onto the slab and lifted it off in several ways, and DFT relaxed only the highest point of the lowest one or two, with the height of its centre held and springs that keep its bonds from stretching far, which can raise it. A point whose layer then moved by over 0.8 Å is passed over, so the easiest way in may be lower. It lay 4.1 Å from the slab, and at -0.21 eV against the free molecule in rev-vdW-DF2. So no clear barrier over the gas was seen, but the potential may hide one further in.", "in_rev-vdW-DF2": {"bonded": "Si to 1 Co; H to 1 Co (×2); Si to 1 Co and 1 Si; H to 1 Si", "bonded_on_the_clean_face": "Si to 1 Co; H to 1 Co (×3); Si to 1 Co and 1 Si (×2)", "bonds_to_the_slab_Å": {"Si1–Co(s)": [2.34], "H2–Co(s)": [1.51], "Si8–Co(s)": [2.26], "Si8–Si(s)": [2.55], "H10–Co(s)": [1.51], "H11–Si(s)": [1.81]}, "own_bonds_Å": {"Si1–H2": 1.84, "Si1–H3": 1.5, "Si1–H4": 1.5, "Si1–Si5": 2.39, "Si5–H6": 1.49, "Si5–H7": 1.5, "Si5–Si8": 2.35, "Si8–H9": 1.5, "Si8–H10": 1.83, "Si8–H11": 1.62}, "bader_charge_e": -0.09, "bader_charges_e": {"Si1": 1.58, "Si5": 1.34, "Si8": 1.34}, "work_function_eV": {"the_layer_alone": 5.53, "with_it": 5.34}, "wavenumbers_cm-1": "58 93 101 153 206 216 254 340 359 386 416 419 434 507 584 605 621 663 702 755 824 835 867 891 1022 1548 1837 1883 2075 2084 2113 2120 2159", "to_the_nearest_spectators_Å": ["H11–C(l) 2.63", "H6–C(l) 2.97", "H10–C(l) 3.76"], "structure_Å": "Si1 0.00 0.00 2.25; H2 0.73 1.37 1.27; H3 1.12 0.34 3.20; H4 -1.22 0.69 2.80; Si5 -0.32 -2.28 2.90; H6 0.85 -3.10 2.47; H7 -0.38 -2.29 4.40; Si8 -2.30 -3.20 2.02; H9 -3.42 -3.43 2.99; H10 -2.92 -1.64 1.29; H11 -1.98 -4.76 1.75; Co(s) 0.33 0.62 0.02; Si(s) -1.83 -4.62 -0.05; Co(s) -2.84 -2.39 -0.02; C(l) 0.46 -5.76 1.73; C(l) 3.61 -2.31 1.75; C(l) -5.75 0.80 1.75"}, "doubts": ["Some of these results are doubtful; see the notes after them."], "notes_on_the_results": {"doubts": ["On PET-MAD 16 of 56 starts of Si3H8* broke up, so it may split where it reaches the slab, as most of those starts put it in a ready hole in the layer. Its state is only the lowest that stayed whole.", "In rev-vdW-DF2 2 of 4 starts of Si3H8* on the clean face didn't stay as they were. The lowest of those became SiH3SiH2SiH2* + H*, 0.19 eV above the given state, which may be short-lived.", "On PET-MAD 58 of 112 starts of Si3H8* on the clean face broke up, so it may split as it lands. Its state is only the lowest that stayed whole."]}, "run_times": ["a search for a fragment's layers with the learned potential PET-MAD (132 atoms): 5,881 s on 16 vCPUs (AMD EPYC).", "anneals by molecular dynamics, and relaxations with a learned potential, and not DFT (104 atoms): 109 s on one shared H100.", "relaxations with a learned potential, and not DFT, 2 runs (104 to 115 atoms): 1 s each on one shared H100.", "rev-vdW-DF2 relaxation of a slab in our DFT code, 10 runs (104 to 115 atoms): 105 to 329 s each on 16 vCPUs (AMD EPYC, Intel Xeon).", "rev-vdW-DF2 single point on a slab in our DFT code, with a search for lower electronic states, 8 runs (104 to 115 atoms): 38 to 1,235 s each on 16 vCPUs (AMD EPYC, Intel Xeon).", "a search for a fragment's poses with the learned potential PET-MAD (107 atoms): 1,563 s on 16 vCPUs (AMD EPYC).", "a search for a fragment's poses among spectators with the learned potential PET-MAD (115 atoms): 1,615 s on 16 vCPUs (Intel Xeon).", "r²SCAN+rVV10 single point on a slab in our DFT code, with a search for lower electronic states, 4 runs (104 to 115 atoms): 146 to 423 s each on 16 vCPUs (AMD EPYC, Intel Xeon).", "optB88-vdW single point on a slab in our DFT code, with a search for lower electronic states, 4 runs (104 to 115 atoms): 51 to 191 s each on 16 vCPUs (AMD EPYC, Intel Xeon).", "RPBE single point on a slab in our DFT code, with a search for lower electronic states, 4 runs (104 to 115 atoms): 62 to 181 s each on 16 vCPUs (Intel Xeon).", "rev-vdW-DF2 force constants of an adsorbate by finite differences in our DFT code, 2 runs (115 atoms): 563 to 841 s each on 16 vCPUs (AMD EPYC).", "rev-vdW-DF2 relaxation with a molecule's height held in our DFT code, with the learned potential PET-MAD choosing the steps, 2 runs (115 atoms): 107 to 116 s each on 16 vCPUs (AMD EPYC)."]}